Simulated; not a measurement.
{"material": "amorphous Al₀.₇Hf₀.₃O₁.₂N₀.₃ on monolayer MoS₂", "family": "amorphous insulators on monolayer channels", "design": {"channel": "MoS2", "host": "Al", "guest": "Hf", "share": 0.3, "nitrogen": 0.2}, "what": "one periodic stack of amorphous Al₀.₇Hf₀.₃O₁.₂N₀.₃ and monolayer MoS₂, with two interfaces", "formula": "Al37Hf16Mo12H8N17O66S24", "method": "A stack is periodic, with one perfect trigonal prismatic sheet of 12 formula units between the two faces of a film of the insulator. The film was melted and quenched alone by the learned potential PET-MAD, with every mass set to 25 u, and four hydrogens on each face, which extra anions balance (two H₂O in an oxide). Restraints kept it within 21 Å, the anions apart, and each hydrogen on an anion near its face. That potential, with D3's dispersion, laid the sheet on the film and set the stack's height. Then r²SCAN+rVV10 relaxed its atoms for up to about eight steps at Γ, and r²SCAN at one other k-point lined up the sheet and the film's middle by the potentials at their atoms. The insulator's edges are medians over 6 cells of the glass alone, which PET-MAD quenched and r²SCAN relaxed. They are from PBE0 with 1/ε∞ of exact exchange, in one snapshot of PET-MAD's zero-point and 300 K vibrations. The sheet is cut from the 2H crystal, as r²SCAN+rVV10 relaxes that. Its edges are the free sheet's in HSE06, each moved as spin–orbit coupling moves r²SCAN's. The code is our DFT code, but for the crystal, the spin–orbit shifts and the glass's ε∞, which are VASP's.", "check_against_measurements": {"summary": "This method failed its check, against 20 barriers for holes by photoemission on MoS₂ and WS₂ of one or more layers. A change of insulator was 1.31 eV off (root mean square), where 0.5 was allowed and predicting no change gives 1.28. The values were 1.0 eV off, and the worst, one each of TiO₂ and ZnO, 2.5 eV. Three changes of channel on silica were 0.95 eV off, against 0.57. Six conduction edges by internal photoemission were from 0.4 eV too low to 1.4 eV too high. These figures are from before hydrogen was tethered to the anions in the melt. The channel's gap, which the barrier for electrons subtracts, is unchecked, as are the density, the permittivity and the bonds.", "properties": {}}, "caveats": ["The barriers rest on the dipoles of the film's faces, which the potential and the assumed amount of hydrogen set, and the standard errors leave that out. The potential feels no long-range field, and nothing keeps a film unpolarised. So a stack's barriers are for the film's middle, between faces whose own can differ by 2 eV. An insulator that is grown on a sheet may meet it quite differently, and its screening of the sheet's gap isn't included.", "A stack has a gap if r²SCAN gives it over 0.3 eV at its one k-point. The others are averaged in, and the mean is unsound if they are the majority.", "By our own rule, a cell is partly crystallised if its cations' strongest Bragg peak is over half a perfect crystal's. Glassy ones have 0.15 to 0.4 of it, and some lie between.", "The hybrid's gaps of these glasses can miss those of real films by about 2 eV either way. Silica's is 9.9 eV against a measured 8.9 (Afanas'ev and Stesmans, 2000).", "The quick quench leaves defects in some films, such as molecules of water, or silicon with under four anions."], "against_photoemission": "This very pair wasn't compared. In the check's Al₀.₇₁Hf₀.₂₉O₁.₆₅ on multilayer MoS₂, the barrier for holes is 0.25 eV below one group's measured value. Nitrogen moves the valence edge, and this design may miss by another amount.", "this_stack": {"electron_barrier_ev": 2.023, "hole_barrier_ev": 1.252, "r2scan_gap_at_one_k_point_ev": 1.81}, "mean_of_all_stacks": {"electron_barrier_ev": 2.07, "hole_barrier_ev": 1.207, "percent_with_a_gap": 100.0}, "partly_crystallised": false, "strongest_bragg_peak_of_the_cations": 0.169, "closest_pair_across_without_hydrogen": {"atoms": "S–O", "angstrom": 2.91}, "hydrogens_on_no_anion": 0, "oxygens_with_two_or_more_hydrogens": 1, "quench_ps": 14.1, "structure_from_learned_potential": {"lattice_angstrom": [[11.0, 0.0, 0.0], [-5.5, 9.526, 0.0], [0.0, 0.0, 25.213]], "sites_fractional": [["Mo", 0.1853, 0.6784, 0.0608], ["S", 0.854, 0.3474, 0.0014], ["S", 0.8525, 0.3464, 0.1234], ["Mo", 0.3537, 0.0136, 0.0602], ["S", 0.018, 0.6794, 0.9997], ["S", 0.0201, 0.6793, 0.1232], ["Mo", 0.1872, 0.179, 0.0616], ["S", 0.8505, 0.8445, 0.0014], ["S", 0.8523, 0.8448, 0.124], ["Mo", 0.3528, 0.5125, 0.0616], ["S", 0.0191, 0.1784, 0.0007], ["S", 0.0202, 0.1792, 0.1234], ["Mo", 0.5209, 0.8453, 0.0604], ["S", 0.1858, 0.5113, 0.9998], ["S", 0.1868, 0.5143, 0.1233], ["Mo", 0.5202, 0.3466, 0.0615], ["S", 0.1848, 0.0121, 0.9996], ["S", 0.1878, 0.0121, 0.1229], ["Mo", 0.6844, 0.6775, 0.0624], ["S", 0.3531, 0.346, 1.0], ["S", 0.3534, 0.3465, 0.1232], ["Mo", 0.8517, 0.0113, 0.0622], ["S", 0.5196, 0.6774, 0.9997], ["S", 0.5178, 0.6794, 0.1232], ["Mo", 0.6858, 0.1786, 0.0616], ["S", 0.3529, 0.8455, 0.9987], ["S", 0.3553, 0.8473, 0.1202], ["Mo", 0.8524, 0.5138, 0.0619], ["S", 0.521, 0.1809, 0.9994], ["S", 0.519, 0.1789, 0.1228], ["Mo", 0.0189, 0.8451, 0.0618], ["S", 0.6863, 0.5134, 0.0002], ["S", 0.6858, 0.5118, 0.1236], ["Mo", 0.0205, 0.3467, 0.0622], ["S", 0.6876, 0.0129, 0.9996], ["S", 0.6847, 0.0116, 0.123], ["Al", 0.7754, 0.4695, 0.6761], ["Hf", 0.4919, 0.4885, 0.7019], ["Al", 0.9993, 0.6813, 0.341], ["O", 0.5012, 0.2298, 0.4427], ["Al", 0.3147, 0.3138, 0.3533], ["Hf", 0.81, 0.8559, 0.3744], ["Hf", 0.1722, 0.9688, 0.6323], ["Hf", 0.3836, 0.884, 0.3744], ["N", 0.2368, 0.8284, 0.6655], ["O", 0.4107, 0.6773, 0.6062], ["O", 0.2377, 0.0352, 0.7175], ["N", 0.4156, 0.6029, 0.4255], ["Al", 0.0112, 0.1236, 0.3], ["Al", 0.0431, 0.9616, 0.8438], ["Hf", 0.4614, 0.1779, 0.7518], ["O", 0.4978, 0.3533, 0.3449], ["O", 0.6095, 0.3932, 0.7084], ["O", 0.5907, 0.2521, 0.8117], ["O", 0.286, 0.1978, 0.5257], ["Hf", 0.5888, 0.7045, 0.4708], ["O", 0.9741, 0.6736, 0.4956], ["Al", 0.1024, 0.4172, 0.3147], ["O", 0.0049, 0.2641, 0.6554], ["N", 0.2164, 0.6527, 0.7543], ["N", 0.0277, 0.8522, 0.7838], ["O", 0.2718, 0.783, 0.4387], ["O", 0.9772, 0.0153, 0.5491], ["O", 0.2111, 0.3949, 0.5546], ["O", 0.8307, 0.2271, 0.7642], ["N", 0.0601, 0.1539, 0.7409], ["O", 0.9599, 0.339, 0.3625], ["Al", 0.5086, 0.8921, 0.7691], ["Al", 0.3594, 0.835, 0.5022], ["N", 0.3957, 0.7535, 0.3228], ["N", 0.8436, 0.0317, 0.3353], ["Al", 0.5173, 0.1061, 0.5623], ["O", 0.8666, 0.6248, 0.7176], ["O", 0.5258, 0.9781, 0.601], ["O", 0.073, 0.8477, 0.5692], ["Hf", 0.9338, 0.8492, 0.5044], ["Al", 0.7461, 0.1881, 0.6992], ["O", 0.8327, 0.2475, 0.8833], ["O", 0.3818, 0.0052, 0.5133], ["O", 0.0114, 0.0318, 0.2364], ["O", 0.1847, 0.8208, 0.3343], ["Al", 0.1243, 0.2015, 0.5476], ["Al", 0.1569, 0.2733, 0.6785], ["O", 0.2218, 0.4329, 0.8261], ["O", 0.2083, 0.1139, 0.8427], ["O", 0.7901, 0.0561, 0.6864], ["O", 0.6191, 0.6595, 0.3421], ["O", 0.7109, 0.8845, 0.616], ["Al", 0.8319, 0.5735, 0.4508], ["Al", 0.1114, 0.6399, 0.4622], ["O", 0.9256, 0.436, 0.5511], ["O", 0.8057, 0.3895, 0.4455], ["O", 0.2041, 0.6958, 0.53], ["O", 0.9769, 0.8665, 0.9004], ["O", 0.6452, 0.5158, 0.2494], ["O", 0.8825, 0.5298, 0.8164], ["Al", 0.8664, 0.0805, 0.7653], ["O", 0.9889, 0.6044, 0.4048], ["O", 0.2009, 0.0213, 0.4318], ["O", 0.3748, 0.0605, 0.3494], ["Al", 0.6504, 0.0084, 0.464], ["O", 0.8168, 0.3393, 0.658], ["O", 0.682, 0.4821, 0.4927], ["Hf", 0.6477, 0.526, 0.566], ["O", 0.7296, 0.6787, 0.8147], ["O", 0.6676, 0.1588, 0.5124], ["O", 0.8082, 0.5326, 0.3386], ["O", 0.2875, 0.3015, 0.4234], ["N", 0.472, 0.434, 0.6171], ["O", 0.7849, 0.704, 0.4366], ["N", 0.1524, 0.1367, 0.3454], ["O", 0.9769, 0.8344, 0.3447], ["Al", 0.3755, 0.2484, 0.5915], ["Al", 0.5539, 0.8391, 0.5822], ["O", 0.953, 0.9671, 0.4382], ["Hf", 0.7909, 0.3301, 0.8228], ["N", 0.5345, 0.848, 0.5099], ["N", 0.967, 0.9111, 0.667], ["Al", 0.113, 0.1302, 0.4236], ["O", 0.9462, 0.0697, 0.8321], ["Al", 0.6138, 0.7348, 0.801], ["Al", 0.1768, 0.9809, 0.3557], ["Al", 0.6592, 0.8606, 0.6914], ["O", 0.4661, 0.595, 0.763], ["Al", 0.6444, 0.304, 0.4881], ["O", 0.7414, 0.7313, 0.5355], ["N", 0.4765, 0.8265, 0.6974], ["Al", 0.2402, 0.7237, 0.2865], ["N", 0.1781, 0.1725, 0.6217], ["Al", 0.4376, 0.6286, 0.353], ["O", 0.6788, 0.8767, 0.4255], ["O", 0.3833, 0.0972, 0.6136], ["Al", 0.4438, 0.9606, 0.6636], ["O", 0.6649, 0.6927, 0.6866], ["Al", 0.8501, 0.4125, 0.3742], ["Hf", 0.2006, 0.8292, 0.7509], ["N", 0.4639, 0.7607, 0.8282], ["Hf", 0.2073, 0.2605, 0.8005], ["Hf", 0.9281, 0.2958, 0.4927], ["Al", 0.3176, 0.5979, 0.7975], ["Hf", 0.2781, 0.4421, 0.4719], ["Al", 0.8091, 0.1587, 0.3676], ["O", 0.0792, 0.229, 0.4781], ["O", 0.0835, 0.5694, 0.3045], ["Hf", 0.9146, 0.0532, 0.6234], ["O", 0.9294, 0.2107, 0.5652], ["Al", 0.961, 0.3621, 0.6122], ["O", 0.8175, 0.1464, 0.4386], ["O", 0.1053, 0.4739, 0.4629], ["Al", 0.3397, 0.1177, 0.4759], ["Hf", 0.275, 0.652, 0.6775], ["Al", 0.6423, 0.518, 0.317], ["O", 0.2883, 0.4558, 0.3321], ["O", 0.6988, 0.2444, 0.3553], ["O", 0.4633, 0.5401, 0.5237], ["O", 0.5476, 0.0188, 0.4131], ["N", 0.8178, 0.5895, 0.6163], ["O", 0.0896, 0.543, 0.631], ["O", 0.2857, 0.4571, 0.6788], ["O", 0.0578, 0.2829, 0.2712], ["Hf", 0.0322, 0.6426, 0.5773], ["Al", 0.5262, 0.2111, 0.3729], ["Al", 0.3686, 0.508, 0.5876], ["Al", 0.0583, 0.9862, 0.7312], ["O", 0.2291, 0.7772, 0.2245], ["O", 0.5557, 0.2873, 0.5548], ["N", 0.5603, 0.1171, 0.7024], ["Al", 0.8677, 0.6672, 0.788], ["O", 0.388, 0.9605, 0.782], ["N", 0.6957, 0.9094, 0.767], ["O", 0.3656, 0.3097, 0.7493], ["Al", 0.8355, 0.7246, 0.6675], ["H", 0.3111, 0.8511, 0.2079], ["H", 0.0218, 0.0911, 0.2057], ["H", 0.9483, 0.9356, 0.2261], ["H", 0.5884, 0.5366, 0.2265], ["H", 0.8913, 0.778, 0.8976], ["H", 0.8677, 0.2807, 0.9185], ["H", 0.4576, 0.8022, 0.8633], ["H", 0.8999, 0.0779, 0.8635]]}, "structure_after_r2scan": {"lattice_angstrom": [[11.0, 0.0, 0.0], [-5.5, 9.526, 0.0], [0.0, 0.0, 25.213]], "sites_fractional": [["Mo", 0.1854, 0.7364, 0.0581], ["S", 0.8525, 0.405, 0.9965], ["S", 0.8522, 0.4035, 0.1201], ["Mo", 0.3529, 0.0714, 0.0569], ["S", 0.0195, 0.7366, 0.9965], ["S", 0.0198, 0.7373, 0.1204], ["Mo", 0.1858, 0.2367, 0.0573], ["S", 0.8515, 0.9043, 0.9969], ["S", 0.8517, 0.9028, 0.1202], ["Mo", 0.3518, 0.5699, 0.0575], ["S", 0.0181, 0.2364, 0.9959], ["S", 0.0201, 0.237, 0.12], ["Mo", 0.5197, 0.9038, 0.0575], ["S", 0.185, 0.57, 0.9957], ["S", 0.1857, 0.5698, 0.1199], ["Mo", 0.5193, 0.4038, 0.0574], ["S", 0.1843, 0.0692, 0.9953], ["S", 0.1869, 0.0709, 0.1192], ["Mo", 0.6849, 0.7367, 0.0581], ["S", 0.3523, 0.4035, 0.9954], ["S", 0.3524, 0.4033, 0.1194], ["Mo", 0.8518, 0.0705, 0.0585], ["S", 0.5191, 0.7367, 0.9956], ["S", 0.5179, 0.7365, 0.1197], ["Mo", 0.6855, 0.2369, 0.0578], ["S", 0.3521, 0.9029, 0.9955], ["S", 0.3538, 0.9059, 0.1184], ["Mo", 0.8529, 0.5712, 0.0584], ["S", 0.5201, 0.2377, 0.9952], ["S", 0.5186, 0.2372, 0.1194], ["Mo", 0.019, 0.9032, 0.0579], ["S", 0.6869, 0.5716, 0.9958], ["S", 0.6849, 0.57, 0.1197], ["Mo", 0.0193, 0.4038, 0.0581], ["S", 0.686, 0.0703, 0.9959], ["S", 0.6849, 0.0703, 0.1201], ["Al", 0.7753, 0.4552, 0.6774], ["Hf", 0.4931, 0.473, 0.7037], ["Al", 0.0012, 0.6674, 0.3418], ["O", 0.5019, 0.2141, 0.4434], ["Al", 0.3143, 0.2994, 0.3544], ["Hf", 0.811, 0.8418, 0.3755], ["Hf", 0.1715, 0.9536, 0.6333], ["Hf", 0.3848, 0.8716, 0.3751], ["N", 0.2354, 0.8129, 0.6661], ["O", 0.4117, 0.6623, 0.6074], ["O", 0.2363, 0.0194, 0.7185], ["N", 0.416, 0.5868, 0.4271], ["Al", 0.0103, 0.1109, 0.3019], ["Al", 0.0396, 0.9471, 0.8443], ["Hf", 0.4569, 0.1594, 0.7545], ["O", 0.4978, 0.3395, 0.346], ["O", 0.6114, 0.38, 0.7112], ["O", 0.5888, 0.2328, 0.8141], ["O", 0.2872, 0.183, 0.5265], ["Hf", 0.5898, 0.6878, 0.4718], ["O", 0.9759, 0.659, 0.4963], ["Al", 0.1023, 0.4028, 0.3156], ["O", 0.0056, 0.2501, 0.6563], ["N", 0.2152, 0.6371, 0.7549], ["N", 0.0257, 0.837, 0.7851], ["O", 0.2737, 0.7693, 0.4394], ["O", 0.9767, 0.0008, 0.5502], ["O", 0.2111, 0.3795, 0.5561], ["O", 0.8285, 0.2138, 0.7653], ["N", 0.0596, 0.1397, 0.7409], ["O", 0.9595, 0.3224, 0.363], ["Al", 0.5076, 0.8778, 0.7697], ["Al", 0.3603, 0.8198, 0.5032], ["N", 0.3979, 0.7404, 0.3244], ["N", 0.8414, 0.0163, 0.3358], ["Al", 0.5183, 0.0913, 0.563], ["O", 0.8677, 0.6113, 0.7186], ["O", 0.5265, 0.9638, 0.6021], ["O", 0.0713, 0.8317, 0.5705], ["Hf", 0.9342, 0.8342, 0.5059], ["Al", 0.7426, 0.1739, 0.7004], ["O", 0.8374, 0.2369, 0.8856], ["O", 0.3833, 0.9904, 0.5138], ["O", 0.0094, 0.018, 0.2373], ["O", 0.1865, 0.8073, 0.3332], ["Al", 0.1257, 0.1862, 0.5488], ["Al", 0.1573, 0.2588, 0.6791], ["O", 0.2206, 0.4177, 0.8272], ["O", 0.2069, 0.0975, 0.8436], ["O", 0.7884, 0.0428, 0.6877], ["O", 0.6198, 0.6449, 0.3437], ["O", 0.711, 0.8699, 0.6175], ["Al", 0.8339, 0.5595, 0.4515], ["Al", 0.1131, 0.626, 0.4632], ["O", 0.9244, 0.4214, 0.5521], ["O", 0.8075, 0.3756, 0.4462], ["O", 0.205, 0.6818, 0.531], ["O", 0.961, 0.8516, 0.9], ["O", 0.6502, 0.5034, 0.2512], ["O", 0.8787, 0.5135, 0.8177], ["Al", 0.8647, 0.0671, 0.7645], ["O", 0.9922, 0.5899, 0.4054], ["O", 0.2019, 0.006, 0.4323], ["O", 0.3753, 0.0477, 0.35], ["Al", 0.6519, 0.9932, 0.4648], ["O", 0.8158, 0.3245, 0.6591], ["O", 0.6837, 0.4682, 0.4933], ["Hf", 0.6469, 0.5097, 0.5668], ["O", 0.7276, 0.6633, 0.8167], ["O", 0.6684, 0.1443, 0.5128], ["O", 0.8096, 0.5194, 0.3401], ["O", 0.2868, 0.2862, 0.4243], ["N", 0.4726, 0.4177, 0.6189], ["O", 0.7856, 0.6886, 0.4376], ["N", 0.1517, 0.1224, 0.3464], ["O", 0.979, 0.8203, 0.3469], ["Al", 0.375, 0.2326, 0.593], ["Al", 0.5543, 0.8242, 0.5834], ["O", 0.9542, 0.9525, 0.4395], ["Hf", 0.7893, 0.3148, 0.8245], ["N", 0.5362, 0.8338, 0.5107], ["N", 0.9665, 0.8972, 0.668], ["Al", 0.1128, 0.1153, 0.425], ["O", 0.9486, 0.0602, 0.8319], ["Al", 0.613, 0.7207, 0.8022], ["Al", 0.1769, 0.9668, 0.3566], ["Al", 0.6583, 0.846, 0.6924], ["O", 0.4648, 0.5806, 0.7641], ["Al", 0.6457, 0.29, 0.4887], ["O", 0.742, 0.7163, 0.5369], ["N", 0.4763, 0.8134, 0.6982], ["Al", 0.2428, 0.709, 0.287], ["N", 0.1795, 0.1585, 0.6225], ["Al", 0.4378, 0.6139, 0.3546], ["O", 0.6816, 0.8616, 0.4275], ["O", 0.3829, 0.0809, 0.6141], ["Al", 0.4422, 0.9466, 0.6644], ["O", 0.6644, 0.6782, 0.6885], ["Al", 0.8525, 0.3989, 0.375], ["Hf", 0.1976, 0.8122, 0.7513], ["N", 0.4631, 0.7464, 0.8294], ["Hf", 0.2038, 0.2441, 0.8018], ["Hf", 0.9285, 0.2813, 0.4936], ["Al", 0.3167, 0.5833, 0.7987], ["Hf", 0.2787, 0.4267, 0.4737], ["Al", 0.8039, 0.1414, 0.3688], ["O", 0.0799, 0.2143, 0.4795], ["O", 0.0843, 0.5551, 0.3049], ["Hf", 0.9135, 0.0394, 0.6244], ["O", 0.9278, 0.1962, 0.5664], ["Al", 0.9599, 0.3468, 0.6132], ["O", 0.8196, 0.1315, 0.4396], ["O", 0.106, 0.4597, 0.4645], ["Al", 0.34, 0.1023, 0.4766], ["Hf", 0.2757, 0.6367, 0.6783], ["Al", 0.6435, 0.5036, 0.3191], ["O", 0.2878, 0.4413, 0.333], ["O", 0.6992, 0.232, 0.3562], ["O", 0.4641, 0.5256, 0.5255], ["O", 0.5536, 0.004, 0.4118], ["N", 0.8176, 0.5749, 0.6174], ["O", 0.09, 0.5272, 0.6315], ["O", 0.2869, 0.4426, 0.6792], ["O", 0.0591, 0.269, 0.2717], ["Hf", 0.032, 0.6267, 0.5784], ["Al", 0.5268, 0.1979, 0.3736], ["Al", 0.368, 0.4919, 0.5897], ["Al", 0.0574, 0.9715, 0.7322], ["O", 0.2384, 0.7539, 0.2228], ["O", 0.5572, 0.2728, 0.5556], ["N", 0.5565, 0.1014, 0.7046], ["Al", 0.8648, 0.6516, 0.7888], ["O", 0.3847, 0.9432, 0.7831], ["N", 0.695, 0.8948, 0.768], ["O", 0.3634, 0.2934, 0.7509], ["Al", 0.8347, 0.7105, 0.6683], ["H", 0.3188, 0.8308, 0.2065], ["H", 0.0358, 0.0874, 0.2093], ["H", 0.9306, 0.932, 0.2242], ["H", 0.5895, 0.5194, 0.2288], ["H", 0.8708, 0.7691, 0.8942], ["H", 0.9029, 0.2807, 0.9141], ["H", 0.4573, 0.7894, 0.8642], ["H", 0.9006, 0.0669, 0.8631]]}, "definitions": "The barrier for holes is the channel's valence edge less the insulator's, and that for electrons is the insulator's conduction edge less the channel's. By our own rule, the glass's valence edge passes over one filled level for every 20 anions, which in oxides usually puts it 0.2 to 0.7 eV under the highest, and with nitrogen can put it further. Its conduction edge passes over up to as many empty levels that are spread over fewer than ten atoms.", "run_times": ["r²SCAN and HSE06 on the channel in our DFT code, 2 runs (3 to 12 atoms): 8 to 30 s each on 16 vCPUs (AMD EPYC, Intel Xeon).", "melt, quench and vibrations of the glass with PET-MAD, 6 runs (115 atoms): 2,195 to 2,621 s each on 4 vCPUs (AMD EPYC).", "r²SCAN relaxation of the glass in our DFT code, 6 runs (115 atoms): 187 to 512 s each on 16 vCPUs (AMD EPYC, Intel Xeon).", "levels of the glass in our DFT code, once with HSE06 and twice with dielectric-dependent PBE0, 6 runs (115 atoms): 289 to 539 s each on 16 vCPUs (AMD EPYC).", "melt and quench of the film with PET-MAD, 16 runs (144 atoms): 1,880 to 2,794 s each on 4 vCPUs (AMD EPYC).", "relaxation of the sheet on the film with PET-MAD and D3, 16 runs (180 atoms): 492 to 664 s each on 4 vCPUs (AMD EPYC).", "r²SCAN+rVV10 relaxation of the stack in our DFT code, 16 runs (180 atoms): 69 to 248 s each on 16 vCPUs (AMD EPYC, Intel Xeon)."]}